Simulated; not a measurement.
{"formula": "Ba2Nb2O7", "space_group": "C2/m", "property": "infrared spectrum", "method": {"name": "r²SCAN, from the harmonic vibrations at Γ and the Born charges", "program": "dft", "known_error": "In our tests of r²SCAN on 200 measured infrared and Raman lines of 41 crystals, half of the frequencies were within 1.6% and nine in ten within 7%, soft ones worst, but no intensity was compared with a measurement."}, "notes": ["By symmetry, the optical modes are 8Ag + 7Bg, seen in Raman spectra alone; and 6Au + 9Bu, seen in infrared spectra alone.", "Only a few kinds of bond are examined in naming a mode's motion, so it may also stretch others.", "The lines are at their harmonic, transverse frequencies. Stability away from Γ wasn't calculated. Intensities are areas, averaged over directions and for a mole of the formula as it's written. A relative one has the largest as 100, and is null where symmetry forbids the line. Brackets give the direction of the field that is absorbed. Only the main shares of the kinetic energy are given.", "The remaining notes are on the crystal's structure and ground state.", "In a wide-gap oxide of Ti, V, Nb, Ta, Mo or W, the gap in r²SCAN is typically 0 to 15% below the measured edge of absorption, by our tests."], "caution": "Some of these results are doubtful; see the notes after them.", "structure": {"cell": {"a": 8, "b": 10.5, "c": 5.454, "beta": 101.44}, "sites": [["Ba", "4g", 0, 0.3024, 0], ["Nb", "4i", 0.2239, 0, 0.4161], ["O", "2c", 0, 0, 0.5], ["O", "4i", 0.3845, 0, 0.7057], ["O", "8j", 0.2411, 0.1432, 0.2315]], "relaxed_in": "r²SCAN", "starting_structure": "a calculated one from the Alexandria database"}, "values": {"infrared_active_lines": 15, "strongest_line_cm-1": 726, "its_intensity_km_per_mol": 2716, "total_intensity_km_per_mol": 9285, "highest_polar_longitudinal_frequency_cm-1": 904, "lines": [{"frequency_cm-1": 56, "symmetry": "Bg", "relative_intensity": null, "raman_active": true, "kinetic_energy": "Ba 84%"}, {"frequency_cm-1": 87, "symmetry": "Ag", "relative_intensity": null, "raman_active": true, "kinetic_energy": "Ba 61%, Nb 22%, O 17%"}, {"frequency_cm-1": 89, "symmetry": "Bu (⊥ b)", "relative_intensity": 1, "raman_active": false, "kinetic_energy": "O 87%", "motion": "bends Nb₂O₇ groups"}, {"frequency_cm-1": 90, "symmetry": "Bg", "relative_intensity": null, "raman_active": true, "kinetic_energy": "O 42%, Nb 36%, Ba 22%", "motion": "turns Nb₂O₇ groups"}, {"frequency_cm-1": 97, "symmetry": "Au (∥ b)", "relative_intensity": 2, "raman_active": false, "kinetic_energy": "O 60%, Ba 28%"}, {"frequency_cm-1": 121, "symmetry": "Bg", "relative_intensity": null, "raman_active": true, "kinetic_energy": "Ba 72%, O 28%"}, {"frequency_cm-1": 121, "symmetry": "Bu (⊥ b)", "relative_intensity": 5, "raman_active": false, "kinetic_energy": "Ba 50%, Nb 37%"}, {"frequency_cm-1": 134, "symmetry": "Bu (⊥ b)", "relative_intensity": 8, "raman_active": false, "kinetic_energy": "Ba 43%, O 32%, Nb 25%"}, {"frequency_cm-1": 138, "symmetry": "Au (∥ b)", "relative_intensity": 0, "raman_active": false, "kinetic_energy": "O 90%", "motion": "bends Nb₂O₇ groups"}, {"frequency_cm-1": 146, "symmetry": "Ag", "relative_intensity": null, "raman_active": true, "kinetic_energy": "Ba 37%, Nb 35%, O 28%", "motion": "turns Nb₂O₇ groups"}, {"frequency_cm-1": 181, "symmetry": "Au (∥ b)", "relative_intensity": 8, "raman_active": false, "kinetic_energy": "O 67%, Ba 20%", "motion": "bends Nb₂O₇ groups"}, {"frequency_cm-1": 182, "symmetry": "Bg", "relative_intensity": null, "raman_active": true, "kinetic_energy": "O 56%, Nb 23%, Ba 20%", "motion": "turns Nb₂O₇ groups"}, {"frequency_cm-1": 209, "symmetry": "Ag", "relative_intensity": null, "raman_active": true, "kinetic_energy": "O 73%, Nb 27%", "motion": "bends Nb₂O₇ groups"}, {"frequency_cm-1": 249, "symmetry": "Ag", "relative_intensity": null, "raman_active": true, "kinetic_energy": "O 63%, Nb 35%", "motion": "bends Nb₂O₇ groups"}, {"frequency_cm-1": 258, "symmetry": "Bu (⊥ b)", "relative_intensity": 9, "raman_active": false, "kinetic_energy": "O 85%", "motion": "bends Nb₂O₇ groups"}, {"frequency_cm-1": 266, "symmetry": "Bg", "relative_intensity": null, "raman_active": true, "kinetic_energy": "O 95%", "motion": "bends Nb₂O₇ groups"}, {"frequency_cm-1": 277, "symmetry": "Bu (⊥ b)", "relative_intensity": 2, "raman_active": false, "kinetic_energy": "O 89%", "motion": "bends Nb₂O₇ groups"}, {"frequency_cm-1": 310, "symmetry": "Au (∥ b)", "relative_intensity": 3, "raman_active": false, "kinetic_energy": "O 87%", "motion": "bends Nb₂O₇ groups"}, {"frequency_cm-1": 311, "symmetry": "Ag", "relative_intensity": null, "raman_active": true, "kinetic_energy": "O 91%", "motion": "bends Nb₂O₇ groups"}, {"frequency_cm-1": 323, "symmetry": "Bu (⊥ b)", "relative_intensity": 14, "raman_active": false, "kinetic_energy": "O 92%", "motion": "bends Nb₂O₇ groups"}, {"frequency_cm-1": 324, "symmetry": "Bg", "relative_intensity": null, "raman_active": true, "kinetic_energy": "O 95%", "motion": "bends Nb₂O₇ groups"}, {"frequency_cm-1": 380, "symmetry": "Ag", "relative_intensity": null, "raman_active": true, "kinetic_energy": "O 55%, Nb 45%"}, {"frequency_cm-1": 387, "symmetry": "Au (∥ b)", "relative_intensity": 0, "raman_active": false, "kinetic_energy": "O 99%", "motion": "bends Nb₂O₇ groups"}, {"frequency_cm-1": 699, "symmetry": "Bu (⊥ b)", "relative_intensity": 94, "raman_active": false, "kinetic_energy": "O 87%", "motion": "stretches Nb–O"}, {"frequency_cm-1": 723, "symmetry": "Au (∥ b)", "relative_intensity": 89, "raman_active": false, "kinetic_energy": "O 78%, Nb 22%", "motion": "stretches Nb–O antisymmetrically"}, {"frequency_cm-1": 726, "symmetry": "Bu (⊥ b)", "relative_intensity": 100, "raman_active": false, "kinetic_energy": "O 77%, Nb 23%", "motion": "stretches Nb–O antisymmetrically"}, {"frequency_cm-1": 737, "symmetry": "Ag", "relative_intensity": null, "raman_active": true, "kinetic_energy": "O 78%, Nb 22%", "motion": "stretches Nb–O antisymmetrically"}, {"frequency_cm-1": 746, "symmetry": "Bg", "relative_intensity": null, "raman_active": true, "kinetic_energy": "O 77%, Nb 23%", "motion": "stretches Nb–O antisymmetrically"}, {"frequency_cm-1": 856, "symmetry": "Ag", "relative_intensity": null, "raman_active": true, "kinetic_energy": "O 95%", "motion": "stretches Nb–O symmetrically"}, {"frequency_cm-1": 890, "symmetry": "Bu (⊥ b)", "relative_intensity": 5, "raman_active": false, "kinetic_energy": "O 100%", "motion": "stretches Nb–O"}]}, "ground_state": {"method": "r²SCAN", "program": "dft", "energy_above_hull_meV_per_atom": 105, "magnetic_order": "none"}, "notes_on_the_results": {"notes": ["The second strongest line, at 699 cm⁻¹, is 94% as strong as the strongest, so a small error could make them change places.", "The Born charges, as means over directions and each element's atoms, are 2.85 for Ba, 4.27 for Nb and −2.04 for O. A line's dipole needn't follow from the mean Born charges, since their principal values run from −5.38 to −0.66 for O.", "The remaining notes are on the crystal's structure and ground state.", "Another structure of this formula, one built by analogy with a form of Sr₂Nb₂O₇, in space group Cmc2_1, lies 95 meV per atom below the crystal."]}, "run_times": {"this_property": ["r²SCAN DFPT Γ-point phonons, permittivity and Born charges with their ground state (11 atoms, 48 k-points, further k-points of its own for the field's response): 5 s on one H100 GPU."]}}